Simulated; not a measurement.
{"formula": "CsNiF3", "space_group": "R-3m", "property": "surface energy and band edges", "of": {"face": "(0 1 -1 2)", "termination": "half a plane of F, with Cs at 0.34 Å beneath it as cut"}, "method": {"name": "r²SCAN+U (U = 2.4 eV on Ni) on a slab, with HSE06 for the band edges that are marked so", "program": "dft", "known_error": "Magnets with a gap are untested, and on ten faces of other crystals ionisation energies were on average 0.8 eV too low in r²SCAN and 0.4 eV off in HSE06, and up to 1.7 and 1.1 too low. No slab in those tests had a U."}, "notes": ["The slab was started in the crystal's magnetic order, and no other was tried at the face.", "The band edges are the crystal's own, and leave out the face's states in the gap.", "The moments are sizes, for each element's outermost atoms, however deep those lie. Each is within a sphere whose radius is about 0.4 of its atom's shortest bond, so a change in that bond at the face changes the value by that alone.", "The cut leaves half of one plane on each side, and a face that ends in a whole plane can have very different values.", "The cut breaks 27.6 Cs–F (3.07 to 3.19 Å) and 3.9 Ni–F (2.05 Å) bonds per nm², for the two new faces together.", "With a U, the d or f electrons at a face may have several states, and no other was sought.", "The slab is bare and stoichiometric. A learned potential (PET-OMat) chose its cut and starting positions, from which r²SCAN+U relaxed it, with its middle held. A reconstruction may have been missed.", "The remaining notes are on the crystal's structure and ground state.", "In our tests on five chlorides and bromides, the gap in r²SCAN with a U was up to 1.5 eV too narrow. We have tested no fluoride, whose gap may be several eV too narrow.", "r²SCAN+U can choose the wrong magnetic order, or give one to a crystal that really has none."], "structure": {"cell": {"a": 6.149, "c": 22.292}, "sites": [["Cs", "3a", 0, 0, 0], ["Cs", "6c", 0, 0, 0.2147], ["Ni", "3b", 0, 0, 0.5], ["Ni", "6c", 0, 0, 0.3793], ["F", "9e", 0.5, 0, 0], ["F", "18h", 0.1421, 0.8579, 0.5595]], "relaxed_in": "r²SCAN+U (U = 2.4 eV on Ni)", "starting_structure": "a calculated one from the Materials Project", "slab": {"atoms": 150, "thickness_A": 24.0, "surface_cell": {"a": 6.15, "b": 16.47, "gamma": 90.0}}}, "values": {"surface_energy_J_per_m2": 0.45, "ionisation_energy_eV": 6.65, "electron_affinity_eV": 1.68, "ionisation_energy_hse06_eV": 7.24, "electron_affinity_hse06_eV": 1.14, "gap_at_face_eV": 4.22, "filled_surface_states_above_valence_top_eV": 0.24, "empty_surface_states_below_conduction_bottom_eV": 0.51, "tensile_surface_stress_averaged_over_directions_N_per_m": 0.0, "outer_atoms_move_out_from_slab_middle_A": {"F": -0.25}, "moment_within_spheres_of_topmost_atoms_μB": {"Ni": 1.67}, "their_moment_within_spheres_in_the_crystal_μB": {"Ni": 1.75}}, "ground_state": {"method": "r²SCAN+U", "program": "dft", "energy_above_hull_meV_per_atom": 0, "magnetic_order": "antiferromagnetic"}, "run_times": {"this_property": ["The learned potential PET-OMat, first guess at the structure, which DFT may not use (30 atoms): 10 s on 4 vCPUs (AMD EPYC).", "The learned potential PET-OMat, screening and relaxations of candidate slabs, 5 runs: from 9 s (at most 96 atoms) to 4.3 min (at most 200 atoms, 6 faces) on 16 vCPUs, summing to 13 min.", "r²SCAN+U single point, 15 runs (spin-polarised): from 21 s (60 atoms, 2 k-points, cell with vacuum) to 13 min (180 atoms, 4 k-points, cell with vacuum) on 16 vCPUs (AMD EPYC), summing to 44 min.", "r²SCAN+U single point, 3 runs (270 atoms, 4 k-points, spin-polarised, cell with vacuum): 10 to 12 min each on 32 vCPUs (AMD EPYC), summing to 33 min.", "r²SCAN+U relaxation in a fixed cell, 6 runs (spin-polarised, cell with vacuum): from 62 s (60 atoms, 6 k-points, 4 steps) to 2.8 min (90 atoms, 6 k-points, 5 steps) on 16 vCPUs (AMD EPYC), summing to 11 min.", "r²SCAN+U relaxation in a fixed cell, 3 runs (3 k-points, spin-polarised, cell with vacuum): from 5.2 min (180 atoms, 5 steps) to 18 min (270 atoms, 6 steps) on 32 vCPUs (AMD EPYC), summing to 30 min.", "r²SCAN+U single point with band energies, 3 runs (8 k-points, spin-polarised, cell with vacuum): from 3.7 min (90 atoms, bands at 14 k-points) to 9.7 min (150 atoms, bands at 17 k-points) on 16 vCPUs (AMD EPYC), summing to 18 min.", "r²SCAN+U single point with band energies (30 atoms, 16 k-points, bands at 1 k-point, spin-polarised): 21 s on 4 vCPUs (AMD EPYC).", "r²SCAN+U single point with band energies (270 atoms, 4 k-points, bands at 11 k-points, spin-polarised, cell with vacuum): 29 min on 32 vCPUs (AMD EPYC).", "HSE06 single point, 4 runs (spin-polarised): from 54 s (30 atoms, 16 k-points) to 3.5 min (90 atoms, 2 k-points, cell with vacuum) on 16 vCPUs (AMD EPYC), summing to 9.0 min.", "Together these used 75 vCPU-hours.", "These runs were for 5 cuts of its faces together."]}}